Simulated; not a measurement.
{"formula": "CaEuAu2Ge2", "space_group": "Imm2", "property": "Bader charges", "method": {"name": "r²SCAN, with Bader's analysis of the density", "program": "our DFT code", "known_error": "In our tests on over 100 crystals, our DFT code's and VASP's mean charges of an element differed by 0.01 e in the median, and by about 0.3 e at most, in perchlorates, where our DFT code's match a calculation with all the electrons."}, "notes": ["A Bader charge is not an oxidation state: in a salt it's usually smaller, and in an alloy it also counts how the atoms share the space.", "Our own script averages the atoms' charges, and gives any maximum of the density on a bond between two like atoms of a non-metal or metalloid to those atoms.", "Electrons between the atoms, as in an electride, count as an atom's unless the density has a maximum there.", "The values leave out spin–orbit coupling.", "The remaining notes are on the crystal's structure and ground state.", "r²SCAN puts Eu's filled 4f levels too high, which narrows the gap of a compound of divalent Eu or closes it, and its volume can be 5% too small.", "r²SCAN can choose the wrong magnetic order in a metal."], "structure": {"cell": {"a": 4.556, "b": 7.245, "c": 7.874}, "sites": [["Ca", "2a", 0, 0, 0], ["Eu", "2b", 0, 0.5, 0.0671], ["Au", "4d", 0, 0.2243, 0.3688], ["Ge", "4d", 0, 0.311, 0.6986]], "relaxed_in": "r²SCAN", "starting_structure": "a calculated one, made by putting other elements into a structure from the Materials Project or the Crystallography Open Database and relaxing it with the learned potential PET-OMat"}, "values": {"mean_charges_e": {"Ca": 1.41, "Eu": 1.36, "Au": -1.02, "Ge": -0.36}, "mean_basin_volumes_Å3": {"Ca": 13.5, "Eu": 19.2, "Au": 26.8, "Ge": 21.8}}, "ground_state": {"method": "r²SCAN", "program": "our DFT code", "energy_above_hull_meV_per_atom": 7, "magnetic_order": "ferromagnetic"}, "run_times": {"this_property": ["Our DFT code, r²SCAN single point with Bader charges (6 atoms, 1,024 k-points, spin-polarised): 98 s on 16 vCPUs (Intel Xeon)."]}}